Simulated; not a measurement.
{"formula": "Ca2Pd2Si", "space_group": "C2/c", "property": "optical response and colour of a metal", "method": {"name": "r²SCAN", "program": "dft", "known_error": "In our tests on 21 metals, its reflectance near 633 nm missed the measured one by 4 percentage points in the median, but by 19 to 28 in copper, TiN and AuAl₂, and in an earlier test by 38 in VN."}, "notes": ["The spectrum is that of independent particles, without local fields or spin–orbit coupling. The free electrons' damping isn't calculated, but taken as 0.1 eV. The transitions between bands are smeared by 0.1 eV, and their lifetimes, which would smooth peaks and dips, are left out.", "A reflectance is a flat surface's at normal incidence, and the colour is that of its mirror reflection in daylight. They and ε are means over polarisations. The film is free-standing and has that mean ε, and the sunlight is AM1.5G. The sphere is far smaller than the wavelength, and a value for a range is a mean over photon energy.", "The lowest plasmon is taken as the first energy at which ε₁ rises through zero with an ε₂ under 2, or under 5 if that zero is sharp. The strongest peak of energy loss can lie far higher. Over 8 eV ε₁ often grazes zero, so the plasmon can be many eV wide, and another zero could have counted. Its energy hasn't been tested against measurement."], "caution": "The crystal's structure or ground state is in some doubt; see the notes after the results.", "structure": {"cell": {"a": 9.682, "b": 5.664, "c": 7.751, "beta": 101.62}, "sites": [["Ca", "8f", 0.1525, 0.1261, 0.1529], ["Pd", "8f", 0.1225, 0.3702, 0.5021], ["Si", "4e", 0, 0.6117, 0.25]], "relaxed_in": "r²SCAN", "starting_structure": "a calculated one from the Alexandria database"}, "values": {"unscreened_plasma_energy_of_free_electrons_eV": 3.44, "least_unscreened_plasma_energy_over_polarisations_eV": 2.02, "polarisation_of_plasmon_and_onset": "in the direction in which the crystal conducts best", "lowest_plasmon_eV": 11.47, "interband_onset_eV": null, "reflectance_percent": {"450 nm": 52, "550 nm": 60, "633 nm": 61, "650 nm": 61}, "permittivity_at_633_nm": {"ε1": -4.2, "ε2": 17}, "interband_ε2": {"0.5 eV": 55, "0.75 eV": 23, "1 eV": 23, "1.25 eV": 20, "1.5 eV": 18, "2 eV": 17, "3 eV": 6.4, "5 eV": 5.6}, "plasmonic_quality_−ε1/ε2_at_633_nm": 0.24, "colour_CIELAB": {"L*": 82, "a*": -2, "b*": 7, "C*": 7}, "sunlight_absorbed_by_an_opaque_piece_percent": 42, "daylight_through_a_10_nm_film_percent": 33, "width_of_hyperbolic_range_eV": 0.0, "absorption_of_a_small_sphere_in_water_um2_per_um3": {"400 to 700 nm": 27, "700 to 1350 nm": 4.7}, "mean_interband_ε2_from_800_to_2500_nm": 25}, "ground_state": {"method": "r²SCAN", "program": "dft", "energy_above_hull_meV_per_atom": 29, "magnetic_order": "none"}, "notes_on_the_results": {"notes": ["The free electrons' plasma energy is 3.44 eV (5.2 at 4° from c, 2.1 along b and 2.0 nearly perpendicular to the bc plane). The plasmon is given for light polarised in the direction in which the crystal conducts best. That polarisation's ε₁ first rises through zero at 3.58 eV, but with an ε₂ of 3.5 that is too damped to count as a plasmon. With such a loss a zero counts only if its width is under a fifth of its energy, and this one's width is 1.47 eV. The lowest zero that is sharp, or has little loss, is the plasmon at 11.47 eV.", "Up to 8 eV, the mean ε₂ of the transitions between bands has a local peak of 7.3 at 4.7 eV. For light polarised in the direction in which the crystal conducts best, the ε₂ of the transitions between bands is already over 1 at 0.3 eV, the lowest energy that is looked at, so no onset is given. A clear window, in which it stays under 1 just above the plasmon, is looked for only where the plasmon lies under 5 eV.", "At 633 nm, by axis, ε is −15 + 10i at 4° from c, 0.92 + 21i along b and 1.3 + 21i nearly perpendicular to the bc plane. Depending on the polarisation, the reflectance runs from 54 to 76%, a contrast of 23 points by the unrounded values.", "The absorption of a small sphere of it in water has no strong, clear peak between 0.5 and 5 eV, but rises to 77 μm² per μm³ by 5 eV. The sphere's plasmon needs ε₁ near −3.5 and a small ε₂.", "From 0.50 eV to 2.01 eV, ε₁ is negative for one polarisation and positive for another, and that is the widest of several such stretches. But to count as hyperbolic it has to be larger in size than ε₂ in both, and no such range is 0.05 eV wide. Within that stretch it comes nearest at 1.40 eV, where ε is −27 + 24i at 5° from c and 11 + 13i along b.", "The remaining notes are on the crystal's structure and ground state.", "The crystal lies 29 meV per atom above another structure of this formula, one built by analogy with a form of Ca₂Pd₂Ge, in space group Fdd2."]}, "run_times": {"this_property": ["r²SCAN single point with independent-particle optics (10 atoms, 300 k-points, 150-point k-mesh for the optics, 161 bands, k·p interpolation between the k-points): 68 s on 16 vCPUs (AMD EPYC)."]}}